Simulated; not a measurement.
{"formula": "Be4Si2O7(OH)2", "space_group": "Cmc2_1", "property": "relaxed structure and ground state", "method": {"name": "PBE", "program": "dft", "in_general": "The crystal is relaxed with density functional theory in a plane-wave PAW code, using PBE, a GGA functional, with spin. DFT starts from a learned potential's guess (PET-MAD or PET-OMat) where that lies near the starting structure, and from the starting structure too where the guess goes far. A few collinear magnetic orders are tried wherever a moment survives, and the relaxation keeps the starting symmetry unless such an order lowers it. All this is at 0 K, for perfectly ordered crystals, without zero-point energy, spin–orbit coupling, a Hubbard U or long-range dispersion forces."}, "values": {"volume_Å3_per_atom": 9.23, "density_g_per_cm3": 2.52, "formation_energy_eV_per_atom": -2.464, "band_gap_eV": 5.73, "least_direct_gap_eV": 5.88, "magnetic_order": "none"}, "structure": {"cell": {"a": 8.798, "b": 15.452, "c": 4.618}, "sites": [["Be", "8b", 0.1734, 0.0523, 0], ["Be", "8b", 0.1745, 0.2802, 0.4943], ["H", "4a", 0, 0.1313, 0.8001], ["H", "4a", 0, 0.2014, 0.287], ["Si", "8b", 0.1756, 0.3853, 0.9962], ["O", "4a", 0, 0.0863, 0.9476], ["O", "4a", 0, 0.2463, 0.4355], ["O", "4a", 0, 0.4137, 0.9381], ["O", "8b", 0.2094, 0.2911, 0.8422], ["O", "8b", 0.2115, 0.0424, 0.348], ["O", "8b", 0.2128, 0.3752, 0.343]], "relaxed_in": "PBE", "starting_structure": "a measured one from the Crystallography Open Database", "before_relaxation": {"space_group": "Cmc2_1", "cell": {"a": 8.713, "b": 15.268, "c": 4.568}, "sites": [["Be", "8b", 0.1726, 0.0525, 0], ["Be", "8b", 0.1736, 0.2798, 0.4947], ["H", "4a", 0, 0.1325, 0.7968], ["H", "4a", 0, 0.2006, 0.2641], ["Si", "8b", 0.1749, 0.3859, 0.9978], ["O", "4a", 0, 0.0876, 0.9416], ["O", "4a", 0, 0.2447, 0.4315], ["O", "4a", 0, 0.4153, 0.9354], ["O", "8b", 0.2062, 0.2909, 0.845], ["O", "8b", 0.2095, 0.043, 0.3503], ["O", "8b", 0.2101, 0.3757, 0.3438]]}}, "measured": ["Measured at an unlisted temperature: a = 8.713 Å, b = 15.268 Å and c = 4.568 Å (Downs and Ross, American Mineralogist 72, 979, 1987; COD 9001104). The relaxed volume is 3.3% larger. In the measured cell, the relaxed fractional coordinates put every atom but H within 0.04 Å of its measured place, and every H within 0.11 Å. A measured place of H is often rough, above all where it was found with X-rays, which hardly see H and put it too near the atom that it is bonded to."], "notes_on_the_results": {"notes": ["Relaxed Be₄Si₂O₇(OH)₂: space group Cmc2_1, 34 atoms in the primitive cell, 9.23 Å³ per atom, 2.52 g/cm³", "Neighbours: Be1 and Be2 have 4 O at 1.63 to 1.67 Å [BeO₄ tetrahedron, angles 106 to 114°]. H1 and H2 have 1 O at 0.97 Å, and face 1 O at 2.37 to 2.45 Å (O–H···O 177 to 179°). Si has 4 O (1 at 1.63, 2 at 1.64 and 1 at 1.65 Å) [SiO₄ tetrahedron]. O1 and O2 have 1 H at 0.97 Å and 2 Be at 1.63 to 1.64 Å (Be–O–Be 138°). O3 has 2 Si at 1.63 Å (143° apart). O4, O5 and O6 have 2 Be at 1.64 to 1.67 Å and 1 Si at 1.64 to 1.65 Å. The shortest Be–Si distance is 2.82 Å, Be–Be 2.82 Å and Si–Si 3.09 Å.", "Formation energy: −2.464 eV per atom, from hcp Be (space group P6_3/mmc), H₂ molecules, Si (space group Fd-3m) and O₂ molecules.", "Magnetism: no moments survive from a start with parallel spins.", "Band gap (PBE): 5.73 eV, indirect, from a point near k = (0.51, 0.15, 0.39) to Γ. The least direct gap is 5.88 eV, at Γ. Here k is in the reciprocal axes of the conventional cell."]}, "run_times": {"this_calculation": ["The learned potential PET-MAD, first guess at the structure, which DFT may not use (34 atoms): 13 s on 4 vCPUs (AMD EPYC).", "PBE single point, 2 runs (34 atoms): 11 s (32 k-points, spin-polarised) and 18 s (120 k-points) on 4 vCPUs (AMD EPYC).", "PBE relaxation (34 atoms, 32 k-points, 7 steps): 14 s on 4 vCPUs (AMD EPYC).", "PBE single point with band energies (34 atoms, 32 k-points, bands at 58 k-points): 8 s on 16 vCPUs (AMD EPYC).", "PBE single point with band energies (34 atoms, 32 k-points, bands at 19 k-points): 11 s on 4 vCPUs (AMD EPYC).", "Together these used 6.6 vCPU-minutes."]}}